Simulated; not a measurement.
{"material": "amorphous SiO₂/largely crystalline HfO₂ with an oxide layer of 50% Ca and 50% Mg", "family": "dipole layers between amorphous silica and largely crystalline hafnia", "design": {"dopant": "Mg", "codopant": "Ca", "share": 50}, "added_cations_1e14_per_cm2": {"Ca": 3.63, "Mg": 3.63}, "method": "Learned potentials made this structure. NEP89 quenched the two films, and PET-MAD relaxed them, and then, with every mass set to 25 u, melted the middle of the stack at 5000 K, held it at 3200 K for 4.5 ps, cooled it to 1400 K in 9 ps and then to 100 K, and relaxed it. r²SCAN at 500 eV (PAW, Γ point, dipole correction) then relaxed it for up to 12 steps, towards 0.12 eV/Å. Atoms tagged 0 stayed where the potentials put them, and those tagged 2 moved as one body. The undoped stacks' and crystalline oxides' values were calculated beforehand in the DFT code, with the same PAW files. A threshold shift is the vacuum step of a blank, which is the same stack with a layer of HfO₂, less this stack's.", "check_against_measurements": "This method missed its check: for six elements, differences between mean shifts were 0.32 V off, where 0.25 was allowed and predicting no change gives 0.44. That supports a large change's direction, and not its size. The other quantities are unchecked. No measured shift was compared for Ca.", "limits": "There is no silicon channel, gate metal or fixed charge, and the layer was put at the interface by hand. The potentials have no explicit long-range electrostatics. PET-MAD's energies favour large dipoles more than r²SCAN's do, so it probably exaggerates differences between layers. The slab's free faces can set its gap. The melt's height is fixed by an assumed volume for each oxide, which the added thickness mostly repeats.", "note": "This is one small glass. Its step scatters from glass to glass by 0.6 to 1.2 V, depending on the layer, so only the mean of many is a prediction. A state's shares are as the DFT code divides it among the atoms, and another division would give other shares.", "zero_of_the_shifts": "The blank only adds HfO₂ to HfO₂, which should shift nothing, yet its vacuum step lies 0.26 ± 0.05 V from that of the stack with no layer, for an unknown cause. So the zero of these shifts is unsure by about that much, and those from the blank were mostly more negative than the measured ones.", "threshold_shift_of_all_cells_V": {"mean": -0.598, "standard_error": 0.076, "cells": 128, "mean_from_the_stack_with_no_layer": -0.333}, "r2SCAN": {"vacuum_step_hafnia_less_silica_eV": 1.054, "slab_gap_eV": 4.066, "highest_filled_state_shares": {"Si": 0.0, "O": 0.95, "Hf": 0.05, "Mg": 0.0, "Ca": 0.0}, "lowest_empty_state_shares": {"Si": 0.25, "O": 0.67, "Hf": 0.01, "Mg": 0.03, "Ca": 0.04}, "threshold_shift_V": -1.45, "largest_force_left_eV_per_angstrom": 0.077, "dopants": {"Ca": {"effective_coordination_number": 4.68, "oxygen_bond_angstrom": 2.313, "share_of_its_oxygens_on_Si": 0.67, "share_of_its_oxygens_on_Hf": 0.47}, "Mg": {"effective_coordination_number": 4.15, "oxygen_bond_angstrom": 2.005, "share_of_its_oxygens_on_Si": 0.75, "share_of_its_oxygens_on_Hf": 0.44}}, "Si_O_Si_bridges": 40, "oxygens_on_one_Si": 16, "O_O_bonds": 0}, "structure_from_the_learned_potentials": {"cell_angstrom": [10.5, 10.5, 29.0], "elements": "Si O O Si Si Si Si O O Si Si O Si O O O O O O Si O O Si O O O O Si O Si O Si O O O O O O Si O O O Si O Si O Si Si O Si O Si Si O O Si O O O O O O O Si O Si O O O O O O O O O O Hf O O O O O O Hf Hf O Hf Hf Hf Hf O Hf O O Hf Hf Hf O O O O O O Hf Hf O O O O O O O Hf O O Hf O O O O O Hf O Hf O O O O O O O Hf O Hf O Hf Hf O O O Hf O Hf Hf O O Mg O O O Mg O O Ca Mg Ca Ca O Ca Mg", "tags": "1110011111001010100011011001101010001010101110000111001010011011011101011112112112111111121112112111212211211121221112212111221212211211211122111111111111111111", "positions_angstrom": [[7.413, 8.476, 15.45], [5.786, 5.826, 12.726], [2.362, 10.342, 11.391], [3.596, 3.694, 6.502], [5.059, 10.08, 8.321], [9.001, 4.65, 11.596], [2.82, 6.3, 15.311], [7.651, 0.286, 10.911], [3.523, 5.0, 16.026], [9.262, 0.257, 13.93], [6.963, 6.134, 8.089], [6.933, 4.547, 8.379], [9.086, 10.18, 10.84], [4.485, 0.013, 5.111], [5.257, 3.382, 12.473], [4.47, 0.942, 7.625], [10.083, 9.128, 16.877], [0.477, 1.61, 7.768], [4.698, 9.013, 7.174], [1.615, 8.083, 6.96], [7.937, 4.156, 12.696], [0.243, 6.165, 9.169], [4.222, 6.594, 6.454], [1.239, 6.536, 11.651], [8.732, 3.832, 10.227], [10.227, 4.294, 7.111], [6.672, 10.283, 8.488], [3.248, 9.134, 10.844], [7.714, 0.724, 16.989], [5.058, 1.201, 6.108], [10.496, 4.41, 12.256], [3.952, 9.093, 5.71], [10.105, 0.217, 9.662], [4.401, 7.62, 5.174], [2.312, 8.982, 5.751], [0.42, 6.954, 6.888], [2.946, 10.044, 15.327], [8.428, 6.353, 7.386], [3.015, 4.03, 9.332], [5.656, 6.439, 7.197], [9.81, 0.025, 12.335], [4.059, 3.789, 8.049], [4.979, 2.496, 11.146], [3.509, 3.011, 10.515], [7.451, 3.342, 9.321], [4.502, 2.638, 5.657], [7.608, 0.792, 7.589], [0.862, 3.185, 7.586], [8.03, 2.126, 8.46], [7.853, 7.501, 10.724], [8.568, 9.312, 14.426], [1.609, 6.576, 10.076], [9.959, 5.845, 7.627], [2.048, 3.235, 6.485], [9.09, 8.551, 10.532], [10.395, 0.1, 8.022], [6.992, 7.075, 9.424], [1.39, 3.783, 9.012], [3.802, 5.15, 5.853], [4.462, 9.612, 9.73], [4.933, 0.993, 11.583], [8.996, 0.065, 7.16], [2.023, 5.575, 14.004], [6.364, 4.43, 13.096], [0.916, 9.347, 7.761], [0.755, 5.781, 12.986], [6.156, 2.893, 10.132], [4.292, 8.732, 12.046], [6.688, 1.162, 6.273], [2.325, 8.055, 9.999], [2.917, 7.122, 7.369], [7.015, 8.179, 11.93], [3.983, 0.307, 19.966], [1.059, 0.796, 17.154], [4.365, 7.46, 17.64], [6.672, 0.2, 23.889], [7.396, 3.586, 18.406], [8.232, 1.452, 14.133], [8.602, 5.976, 22.249], [8.988, 7.439, 20.062], [1.195, 3.66, 19.279], [9.866, 3.936, 21.508], [8.652, 6.226, 11.367], [4.216, 3.981, 17.675], [6.846, 2.035, 15.532], [5.956, 5.057, 18.459], [2.246, 7.388, 18.504], [5.178, 6.765, 19.318], [0.133, 2.306, 20.495], [5.199, 5.777, 22.758], [8.761, 9.984, 19.208], [5.435, 2.203, 20.934], [5.083, 10.368, 17.62], [3.512, 9.368, 22.717], [6.628, 10.319, 18.937], [10.225, 5.833, 20.828], [7.538, 7.555, 21.543], [4.023, 2.819, 19.398], [8.413, 3.567, 16.744], [5.957, 9.094, 15.031], [6.584, 4.778, 23.732], [6.452, 3.984, 14.653], [0.304, 7.477, 22.013], [5.432, 9.819, 22.698], [10.289, 4.368, 17.818], [6.392, 8.383, 19.772], [7.346, 2.643, 21.799], [6.117, 6.08, 21.009], [6.683, 1.886, 19.294], [0.669, 8.503, 19.239], [1.924, 2.44, 21.634], [0.554, 6.126, 18.776], [2.676, 0.511, 21.461], [5.997, 7.847, 22.869], [8.815, 4.78, 19.244], [9.452, 7.64, 18.012], [3.42, 7.637, 20.259], [6.317, 0.232, 21.081], [4.558, 4.063, 21.735], [0.532, 3.596, 16.063], [3.445, 6.508, 23.261], [2.775, 4.055, 20.618], [3.405, 5.415, 18.997], [9.561, 0.476, 17.676], [8.48, 9.234, 22.16], [9.824, 0.768, 21.604], [0.118, 0.533, 14.768], [8.836, 2.364, 23.838], [7.613, 8.33, 17.048], [1.772, 5.602, 21.226], [4.392, 1.254, 22.285], [1.466, 1.976, 15.558], [10.079, 6.506, 13.763], [8.114, 0.892, 22.719], [2.649, 9.306, 17.754], [10.149, 9.233, 20.899], [8.238, 4.019, 22.934], [9.564, 2.262, 18.735], [1.46, 0.825, 19.71], [3.114, 2.347, 16.823], [2.395, 7.635, 22.016], [1.39, 9.566, 21.765], [2.954, 0.737, 18.278], [4.325, 8.989, 16.304], [2.887, 5.559, 9.826], [7.473, 7.063, 14.664], [1.318, 9.403, 16.151], [5.242, 1.448, 14.715], [3.946, 7.346, 14.793], [5.818, 2.999, 17.047], [8.652, 7.662, 13.227], [9.515, 6.06, 16.848], [2.326, 2.118, 13.728], [3.802, 0.233, 13.417], [5.995, 9.888, 11.27], [8.611, 5.117, 15.092], [1.245, 1.615, 11.772], [1.898, 7.14, 16.376], [4.091, 3.365, 14.473], [5.374, 7.554, 13.361]]}, "structure_after_r2SCAN": {"cell_angstrom": [10.5, 10.5, 29.0], "elements": "Si O O Si Si Si Si O O Si Si O Si O O O O O O Si O O Si O O O O Si O Si O Si O O O O O O Si O O O Si O Si O Si Si O Si O Si Si O O Si O O O O O O O Si O Si O O O O O O O O O O Hf O O O O O O Hf Hf O Hf Hf Hf Hf O Hf O O Hf Hf Hf O O O O O O Hf Hf O O O O O O O Hf O O Hf O O O O O Hf O Hf O O O O O O O Hf O Hf O Hf Hf O O O Hf O Hf Hf O O Mg O O O Mg O O Ca Mg Ca Ca O Ca Mg", "tags": "1110011111001010100011011001101010001010101110000111001010011011011101011112112112111111121112112111212211211121221112212111221212211211211122111111111111111111", "positions_angstrom": [[6.926, 8.431, 15.401], [5.526, 5.873, 12.615], [2.252, 10.3, 11.298], [3.596, 3.694, 6.502], [5.059, 10.08, 8.321], [8.794, 4.638, 11.586], [2.423, 5.987, 15.348], [7.537, 0.28, 10.835], [3.135, 4.67, 16.008], [8.9, 0.167, 13.843], [6.963, 6.134, 8.089], [6.933, 4.547, 8.379], [8.952, 10.128, 10.755], [4.485, 0.013, 5.111], [5.033, 3.403, 12.358], [4.47, 0.942, 7.625], [9.56, 8.882, 16.786], [0.477, 1.61, 7.768], [4.698, 9.013, 7.174], [1.615, 8.083, 6.96], [7.665, 4.247, 12.656], [0.219, 6.127, 9.158], [4.222, 6.594, 6.454], [1.128, 6.438, 11.66], [8.6, 3.747, 10.267], [10.227, 4.294, 7.111], [6.672, 10.283, 8.488], [3.172, 9.101, 10.791], [7.373, 0.608, 16.662], [5.058, 1.201, 6.108], [10.259, 4.351, 12.257], [3.952, 9.093, 5.71], [10.057, 0.235, 9.663], [4.401, 7.62, 5.174], [2.312, 8.982, 5.751], [0.42, 6.954, 6.888], [2.484, 9.728, 15.191], [8.428, 6.353, 7.386], [3.002, 4.002, 9.332], [5.656, 6.439, 7.197], [9.584, -0.146, 12.302], [4.059, 3.789, 8.049], [4.87, 2.409, 11.098], [3.419, 2.889, 10.436], [7.358, 3.3, 9.313], [4.502, 2.638, 5.657], [7.608, 0.792, 7.589], [0.862, 3.185, 7.586], [8.03, 2.126, 8.46], [7.793, 7.506, 10.647], [8.07, 9.307, 14.363], [1.558, 6.509, 10.104], [9.959, 5.845, 7.627], [2.048, 3.235, 6.485], [8.984, 8.548, 10.283], [10.395, 0.1, 8.022], [6.882, 7.082, 9.388], [1.39, 3.783, 9.012], [3.802, 5.15, 5.853], [4.405, 9.588, 9.701], [4.828, 0.932, 11.608], [8.996, 0.065, 7.16], [1.703, 5.314, 13.988], [6.07, 4.477, 13.027], [0.916, 9.347, 7.761], [0.506, 5.701, 12.959], [6.041, 2.804, 10.059], [4.156, 8.681, 12.029], [6.688, 1.162, 6.273], [2.254, 7.988, 9.99], [2.917, 7.122, 7.369], [6.997, 8.188, 11.86], [3.263, -0.137, 19.926], [0.479, 0.651, 17.084], [3.771, 7.192, 17.646], [5.982, -0.145, 23.841], [6.875, 3.178, 18.35], [7.971, 1.456, 13.935], [7.911, 5.631, 22.201], [8.33, 7.136, 20.018], [0.498, 3.353, 19.242], [9.176, 3.591, 21.459], [8.568, 6.206, 11.246], [3.718, 3.595, 17.65], [6.54, 1.989, 15.37], [5.364, 4.626, 18.542], [1.61, 7.157, 18.436], [4.498, 6.351, 19.287], [-0.557, 1.978, 20.473], [4.509, 5.431, 22.71], [8.112, 9.66, 19.105], [4.763, 1.871, 20.891], [4.55, 10.068, 17.583], [2.822, 9.023, 22.669], [5.992, 9.915, 18.972], [9.539, 5.492, 20.788], [6.848, 7.209, 21.494], [3.325, 2.399, 19.34], [7.912, 3.396, 16.666], [5.429, 8.917, 14.929], [5.894, 4.433, 23.684], [6.112, 3.983, 14.568], [-0.386, 7.132, 21.964], [4.742, 9.474, 22.65], [9.702, 4.184, 17.769], [5.723, 8.008, 19.748], [6.655, 2.298, 21.751], [5.431, 5.737, 20.98], [6.009, 1.521, 19.228], [0.016, 8.281, 19.164], [1.233, 2.094, 21.585], [-0.045, 5.89, 18.769], [1.986, 0.166, 21.413], [5.307, 7.502, 22.821], [8.214, 4.492, 19.176], [8.847, 7.47, 17.997], [2.734, 7.258, 20.209], [5.627, -0.113, 21.033], [3.867, 3.718, 21.687], [0.026, 3.459, 16.002], [2.755, 6.163, 23.212], [2.089, 3.725, 20.556], [2.805, 5.024, 18.933], [9.013, 0.212, 17.623], [7.79, 8.889, 22.112], [9.134, 0.423, 21.556], [-0.255, 0.318, 14.718], [8.146, 2.018, 23.79], [7.011, 8.288, 17.019], [1.082, 5.257, 21.178], [3.702, 0.909, 22.237], [0.991, 1.859, 15.506], [9.834, 6.485, 13.698], [7.424, 0.547, 22.671], [2.029, 9.054, 17.622], [9.464, 8.898, 20.875], [7.548, 3.674, 22.886], [8.82, 1.958, 18.728], [0.76, 0.52, 19.64], [2.606, 2.03, 16.766], [1.705, 7.29, 21.968], [0.7, 9.221, 21.717], [2.3, 0.473, 18.269], [3.788, 8.719, 16.29], [2.865, 5.514, 9.878], [7.136, 7.005, 14.662], [0.751, 9.3, 15.977], [4.942, 1.391, 14.533], [3.534, 7.048, 14.837], [5.362, 2.728, 16.916], [8.338, 7.607, 13.277], [8.935, 5.898, 16.84], [1.936, 1.967, 13.705], [3.522, 0.094, 13.425], [5.92, 9.853, 11.359], [8.268, 5.001, 15.026], [0.99, 1.469, 11.7], [1.406, 6.724, 16.37], [3.738, 3.238, 14.319], [4.93, 7.444, 13.448]]}, "run_times": ["melt and quench of 2 cells with the learned potential PET-MAD, 64 runs (160 atoms): 2,110 to 10,808 s each on 4 vCPUs (AMD EPYC, Intel Xeon).", "r²SCAN relaxation, 128 runs (160 atoms): 82 to 822 s each on 16 vCPUs (AMD EPYC, Intel Xeon).", "HSE06 single point, 4 runs (160 atoms): 378 to 899 s each on 16 vCPUs (AMD EPYC, Intel Xeon)."]}